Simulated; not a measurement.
{"formula": "MoO2F2", "space_group": "Cmcm", "property": "Seebeck coefficient against doping and temperature", "of": {"carriers": "holes"}, "method": {"name": "Boltzmann equation at a constant relaxation time, on r²SCAN's bands with spin–orbit coupling and without rVV10", "program": "The DFT code and BoltzTraP2 26.3.1", "known_error": "In our only tests with gaps over 1 eV in r²SCAN, on three oxides and TiCoSb, whose gaps reach 2.2 eV, it fell short of all 14 measured coefficients, typically by a third. Our checks add no k-points between the lines that a note describes, so a value can occasionally be off by several times what they show, above all where many bands cross near an edge, as in a supercell."}, "notes": ["Each mass is that of one parabolic band with as many holes and the same conductivity or Seebeck coefficient.", "While one sign of carrier conducts, the coefficient depends on how the relaxation time changes with energy, and not on its length. The second set of values has scattering in proportion to the density of states, which in doped crystals missed measurements by more, nearly always falling short, and sometimes had the wrong sign.", "The highest power factor is sought among the dopings of 10¹⁷ to 10²¹ per cm³ that give the coefficient the carriers' own sign, and leave the Fermi level within 0.5 eV of the gap.", "Doping only moves the Fermi level in the static crystal's bands, which is crude at 10²¹ per cm³. Phonon drag and polarons are left out, and whether the crystal can be so doped or so heated isn't calculated.", "The remaining notes are on the crystal's structure and ground state.", "In a wide-gap oxide of Ti, V, Nb, Ta, Mo or W, the gap in r²SCAN+rVV10 is typically 0 to 15% below the measured edge of absorption, by our tests."], "caution": "Some of these results are doubtful; see the notes after them.", "structure": {"cell": {"a": 5.517, "b": 5.593, "c": 8.182}, "sites": [["Mo", "4c", 0, 0.1663, 0.25], ["O", "8g", 0.2439, 0.9768, 0.25], ["F", "8f", 0, 0.2543, 0.0318]], "relaxed_in": "r²SCAN+rVV10", "starting_structure": "a calculated one from the Alexandria database"}, "values": {"net_doping_per_cm3": [1e+18, 1e+19, 1e+20, 1e+21], "seebeck_coefficient_microvolt_per_K": {"300 K": [667, 468, 270, 82], "600 K": [726, 528, 329, 134], "900 K": [761, 562, 364, 167]}, "seebeck_coefficient_with_scattering_by_density_of_states_microvolt_per_K": {"300 K": [665, 467, 268, 80], "600 K": [722, 524, 326, 129], "900 K": [755, 556, 358, 160]}, "seebeck_coefficient_by_axis_microvolt_per_K": {"a": {"300 K": [667, 468, 270, 82], "600 K": [726, 528, 329, 134], "900 K": [760, 562, 364, 167]}, "b": {"300 K": [667, 468, 270, 82], "600 K": [727, 528, 330, 135], "900 K": [762, 563, 365, 168]}, "c": {"300 K": [null, null, null, 161], "600 K": [null, null, null, 260], "900 K": [1105, 907, 709, 517]}}, "conductivity_over_relaxation_time_1e18_per_ohm_m_s": {"300 K": [0.016, 0.16, 1.6, 16], "600 K": [0.016, 0.16, 1.5, 15], "900 K": [0.015, 0.15, 1.5, 15]}, "conductivity_over_relaxation_time_by_axis_1e18_per_ohm_m_s": {"a": {"300 K": [0.026, 0.26, 2.6, 26], "600 K": [0.026, 0.26, 2.6, 25], "900 K": [0.025, 0.25, 2.5, 25]}, "b": {"300 K": [0.021, 0.21, 2.1, 21], "600 K": [0.021, 0.21, 2.1, 20], "900 K": [0.02, 0.2, 2.0, 20]}, "c": {"300 K": [null, null, null, 0.0026], "600 K": [null, null, null, 0.0046], "900 K": [7.8e-06, 7.8e-05, 0.00081, 0.012]}}, "fermi_level_below_the_valence_band_top_eV": {"300 K": [-0.15, -0.09, -0.02, 0.08], "600 K": [-0.33, -0.21, -0.09, 0.07], "900 K": [-0.53, -0.35, -0.17, 0.05]}, "conductivity_mass_in_electron_masses": {"300 K": [1.8, 1.8, 1.8, 1.8], "600 K": [1.8, 1.8, 1.8, 1.9], "900 K": [1.9, 1.9, 1.9, 1.9]}, "seebeck_mass_in_electron_masses": {"300 K": [3.8, 3.8, 3.7, 2.9], "600 K": [3.0, 3.0, 3.0, 2.6], "900 K": [2.6, 2.6, 2.6, 2.4]}, "highest_power_factor_over_relaxation_time_1e10_W_per_m_K2_s": {"300 K": 15, "600 K": 29, "900 K": 42}, "doping_at_that_power_factor_per_cm3": {"300 K": 3e+20, "600 K": 7e+20, "900 K": 1e+21}, "seebeck_coefficient_at_that_power_factor_microvolt_per_K": {"300 K": 169, "600 K": 169, "900 K": 170}, "gap_of_these_bands_eV": 3.3}, "ground_state": {"method": "r²SCAN+rVV10", "program": "dft", "energy_above_hull_meV_per_atom": 0, "magnetic_order": "none"}, "notes_on_the_results": {"notes": ["The bands have a gap of 3.30 eV, against a gap of 3.36 eV without spin–orbit coupling.", "Within 0.3 eV of their top, the valence bands have maxima at the zone-boundary point k = (0, 1, 0) (one valley) and at the zone-boundary point k = (0, 1, 0.5) (one valley). Here k is in the reciprocal axes of the conventional cell. Valleys with a barrier of under 15 meV between them count as one. Where two bands cross, the interpolation can make the crossing look like a valley.", "The sums count the calculated bands' states within 1.2 eV of the band edges, with BoltzTraP2's limit on the Fermi function's argument (fd._FD_XMAX) set to 60. For the second set, our script finds the mean squared velocity at each energy in bins of 0.005 meV, on up to eight randomly shifted k-meshes.", "BoltzTraP2 interpolated the bands from 498 k-points that symmetry leaves distinct, and misses further points near the edges by about 1 meV. The crystal's lattice planes lie up to 8.2 Å apart, so each k-point near a band edge was put on a line of 12 across the zone, at right angles to those planes. As a check, the sums were repeated with lines of half as many, and with a Fourier series that is smoother from one line to the next, each time with other random shifts. That changes the given tables of Seebeck coefficients and conductivities by 3% or less, with a coefficient's size taken as at least 86 μV/K and at most 500. Any that it changes by over 5%, or doesn't give, is null, as is an axis's coefficient wherever its conductivity is. So is any mass or power factor that rests on one, or itself changes by over 10%, or whose best doping isn't settled.", "The values without an axis are for grains of all orientations side by side. It can conduct under 5% as well along c as it does at best, so the coefficient there is of little use."]}, "run_times": {"this_property": ["r²SCAN single point, 2 runs (10 atoms): 5 s (64 k-points) and 9 s (300 k-points) on 4 vCPUs (AMD EPYC).", "r²SCAN single point with band energies, 3 runs (10 atoms, 64 k-points): from 5 s (bands at 10 k-points) to 9 s (bands at 103 k-points) on 4 vCPUs (AMD EPYC), summing to 21 s.", "r²SCAN+SOC single point with band energies, 3 runs (10 atoms, 64 k-points): from 13 s (bands at 78 k-points) to 25 s (bands at 141 k-points) on 16 vCPUs (Intel Xeon), summing to 54 s.", "r²SCAN+SOC single point with band energies, 2 runs (10 atoms, 64 k-points): 34 s (bands at 132 k-points) and 73 s (bands at 131 k-points) on 4 vCPUs (Intel Xeon).", "BoltzTraP2, band interpolation and Boltzmann transport, 3 runs (10 atoms, 12 bands): from 22 s (303 irreducible k-points) to 24 s (498 irreducible k-points) on 4 vCPUs (AMD EPYC), summing to 69 s.", "BoltzTraP2, band interpolation and search for valleys (10 atoms, 12 bands, 241 irreducible k-points): 3 s on 4 vCPUs (AMD EPYC).", "Together these used 29 vCPU-minutes."]}}